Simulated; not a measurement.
{"formula": "Ba4TiIrO8", "space_group": "Cmmm", "property": "Bader charges", "method": {"name": "r²SCAN, with Bader's analysis of the density", "program": "our DFT code", "known_error": "In our tests on over 100 crystals, our DFT code's and VASP's mean charges of an element differed by 0.01 e in the median, and by about 0.3 e at most, in perchlorates, where our DFT code's match a calculation with all the electrons."}, "notes": ["Sites are numbered by element in the order of the structure's list, and are given only where an element's atoms differ by 0.05 e or more.", "A Bader charge is not an oxidation state: in a salt it's usually smaller, and in an alloy it also counts how the atoms share the space.", "Our own script averages the atoms' charges, and gives any maximum of the density on a bond between two like atoms of a non-metal or metalloid to those atoms.", "The values leave out spin–orbit coupling.", "The remaining notes are on the crystal's structure and ground state.", "The magnetic orders were compared without spin–orbit coupling, which is strong on Ir, and can change which is lowest.", "r²SCAN can choose the wrong magnetic order, or give one to a crystal that really has none."], "caution": "The crystal's structure or ground state is in some doubt; see the notes after the results.", "structure": {"cell": {"a": 5.714, "b": 13.293, "c": 5.664}, "sites": [["Ba", "4i", 0, 0.3566, 0], ["Ba", "4j", 0, 0.1442, 0.5], ["Ti", "2a", 0, 0, 0], ["Ir", "2c", 0.5, 0, 0.5], ["O", "4i", 0, 0.1489, 0], ["O", "4j", 0, 0.3478, 0.5], ["O", "8o", 0.2451, 0, 0.2493]], "relaxed_in": "r²SCAN", "starting_structure": "a calculated one, made by putting other elements into a structure from the Materials Project or the Crystallography Open Database and relaxing it with the learned potential PET-OMat"}, "values": {"mean_charges_e": {"Ba": 1.55, "Ti": 2.28, "Ir": 1.72, "O": -1.27}, "charges_of_unlike_sites_e": {"O1": -1.37, "O2": -1.25, "O3": -1.23}, "mean_basin_volumes_Å3": {"Ba": 22.9, "Ti": 7.0, "Ir": 11.8, "O": 13.1}}, "ground_state": {"method": "r²SCAN", "program": "our DFT code", "energy_above_hull_meV_per_atom": 0, "magnetic_order": "antiferromagnetic"}, "notes_on_the_results": {"notes": ["The remaining notes are on the crystal's structure and ground state.", "Without a U, the gap in r²SCAN of a compound with moments on an open d shell can be several times too narrow.", "Spin–orbit coupling takes the ground state's largest spin moment from 0.45 to 0.28 μB."]}, "run_times": {"this_property": ["Our DFT code, r²SCAN single point with Bader charges (28 atoms, 200 k-points, spin-polarised): 78 s on 16 vCPUs (AMD EPYC)."]}}